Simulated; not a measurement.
{"fragment": "cyclo[CCHCHCHCH]", "formula": "C5H4", "face": "Al₃Sc(111)", "about": "Part of a network of reactions for the thermal atomic layer deposition of Al3Sc on itself. The slab was cut from the crystal at rev-vdW-DF2's lattice (a = 4.094 Å), and is 7.3 Å thick, with its lowest 50% of atoms held and Al and Sc outermost. In rev-vdW-DF2 it had the lowest surface energy of 9 endings of 5 low-index faces that aren't polar, each in its smallest cell, at chemical potentials midway between those of the film's equilibria with its two neighbouring solids. In rev-vdW-DF2's tests of this slab with Cl, CO and an adatom, a finer k-mesh than the energies' moved an energy of adsorption by up to 0.03 eV (2.3%), a wider cell (where the site was the same) by 0.04 eV (2.8%), and more held layers by 0.11 eV (7.6%), where the percentages are of those energies' mean size.", "method": "Plane-wave PAW DFT. rev-vdW-DF2 made the structures and vibrations, from starts that learned potentials proposed, and r²SCAN+rVV10, optB88-vdW and RPBE are single points on those structures. optB88-vdW is close kin to rev-vdW-DF2, so their agreement shows little, and RPBE has no dispersion, so it binds large fragments too weakly. A star marks what is adsorbed. Each fragment is alone in its cell on a clean face, where a film that grows is crowded and rough. Energies are electronic, with no zero-point energy unless they say so. The slab is Al48Sc16, with its lowest 32 atoms held, in a cell of 1.16 nm² by 25 Å, with a dipole correction. Its k-mesh is 2×2 shifted for structures and 3×3 shifted for energies, which are extrapolated from a Gaussian smearing of 0.2 eV. Each energy had a search for lower electronic states. rev-vdW-DF2's also tested for a magnet, and the other methods have spin only where it found one. Free molecules and solids were relaxed in rev-vdW-DF2 too, in cells and meshes of their own, and each method has one cutoff for them and the slab. Atoms count as bonded within 1.22 times the sum of their covalent radii plus 0.1 Å, and hollows of different stacking aren't told apart. Wavenumbers are with the slab held still, so by the reduced mass the stretch of a bond to one of its atoms is too low, by up to about half where that atom is much the lighter.", "search": "The learned potential PET-MAD relaxed 112 starts, which were made by docking it at random sites. It then tried 96 changes to the lowest. Another learned potential relaxed 144 more starts. DFT relaxed 3 of the proposed structures.", "known_errors": ["Against 9 binding energies of H, O and small molecules on Ru, Rh and Ir, derived from measurements, the mean absolute error was 0.33 eV (29% of the mean size) in rev-vdW-DF2, 0.49 (43%) in r²SCAN+rVV10, 0.33 (29%) in optB88-vdW and 0.29 (25%) in RPBE. In rev-vdW-DF2, all of them were too strong. RPBE's error is mostly that of NH₃ and two alkanes, which it binds too weakly or not at all. In rev-vdW-DF2, 7 differences between them of over 0.2 eV (0.61 on average) were 25% off, and 100% had the right sign. So rev-vdW-DF2 missed our pass mark (0.2 eV and 25%, with differences under 50% off and 85% right in sign). Trends between faces are barely tested. No measured case had a halogen, a precursor or a large ligand, or was on Mo or a compound.", "A random 75 early fragments were searched again, about three times as hard and from another seed. In rev-vdW-DF2 that found a state over 0.1 eV lower (3% of a mean formation energy) in 6 of them, by at most 0.8 eV. The larger ones among them had had about 50 to 65 starts on PET-MAD, where later ones have 112."], "formation_energy_eV": {"reaction": "5 CH4(g) → cyclo[CCHCHCHCH]* + 8 H2(g)", "rev-vdW-DF2": 4.89, "r²SCAN+rVV10": 5.65, "optB88-vdW": 4.85, "RPBE": 6.45, "range": "1.60 eV, 29% of their mean size (0.80 eV without RPBE)", "signs": "agree"}, "in_rev-vdW-DF2": {"bonded": "C to 1 Al and 1 Sc; C to 1 Sc (×4)", "bonds_to_the_slab_Å": {"C1–Al(s)": [1.99], "C1–Sc(s)": [2.41], "C2–Sc(s)": [2.47], "C4–Sc(s)": [2.57], "C6–Sc(s)": [2.56], "C8–Sc(s)": [2.46]}, "own_bonds_Å": {"C1–C2": 1.43, "C2–H3": 1.09, "C2–C4": 1.43, "C4–H5": 1.09, "C4–C6": 1.41, "C6–H7": 1.09, "C1–C8": 1.44, "C6–C8": 1.43, "C8–H9": 1.09}, "bader_charge_e": -1.41, "bader_charges_e": {"C1": -0.76, "C2": -0.23, "H3": 0.01, "C4": -0.14, "H5": 0.05, "C6": -0.14, "H7": 0.05, "C8": -0.27, "H9": 0.01}, "work_function_eV": {"clean": 4.43, "with_it": 4.19}, "d_band_centre_of_the_bonded_atoms_when_clean_eV": 1.95, "largest_move_of_a_slab_atom_Å": 0.31, "wavenumbers_cm-1": "69 151 170 241 279 332 584 631 767 773 802 822 858 861 996 1006 1044 1105 1135 1269 1309 1359 1401 3021 3036 3118 3132", "poses_and_their_eV_above_it_on_the_structures_mesh": [["C to 1 Al and 1 Sc; C to 1 Sc (×4)", 0.0], ["C to 2 Al and 1 Sc; C to 1 Al; C to 1 Sc; H to 1 Sc", 0.6]], "structure_Å": "C1 0.00 0.00 1.70; C2 1.38 0.16 2.06; H3 2.11 -0.65 2.14; C4 1.62 1.49 2.52; H5 2.56 1.88 2.90; C6 0.39 2.18 2.49; H7 0.21 3.19 2.85; C8 -0.61 1.28 2.00; H9 -1.68 1.45 2.09; Sc(s) 0.88 1.53 0.06; Al(s) -0.66 -1.17 0.23"}, "run_times": ["a search for a fragment's poses with the learned potential PET-MAD (73 atoms): 649 s on 16 vCPUs (AMD EPYC).", "relaxations with a learned potential, and not DFT (73 atoms): 25 s on one shared H100.", "rev-vdW-DF2 relaxation of a slab, 4 runs (64 to 73 atoms): 17 to 117 s each on 16 vCPUs (AMD EPYC).", "rev-vdW-DF2 single point on a slab, with a search for lower electronic states, 3 runs (64 to 73 atoms): 14 to 197 s each on 16 vCPUs (AMD EPYC).", "r²SCAN+rVV10 single point on a slab, with a search for lower electronic states, 2 runs (64 to 73 atoms): 59 to 112 s each on 16 vCPUs (AMD EPYC).", "optB88-vdW single point on a slab, with a search for lower electronic states, 2 runs (64 to 73 atoms): 23 to 45 s each on 16 vCPUs (AMD EPYC).", "RPBE single point on a slab, with a search for lower electronic states, 2 runs (64 to 73 atoms): 12 to 31 s each on 16 vCPUs (AMD EPYC).", "rev-vdW-DF2 force constants of an adsorbate by finite differences in the DFT code, 2 runs (73 atoms): 260 to 432 s each on 16 vCPUs (AMD EPYC)."]}